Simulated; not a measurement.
{"formula": "Ti4ZnGaN2", "space_group": "P-6m2", "property": "relaxed structure and formation energy", "method": {"name": "r²SCAN", "program": "dft", "known_error": "On compounds other than oxides and halides in our tests, it missed measured formation enthalpies by 0.06 eV per atom and volumes by 1.6% on average. Its competing phases and elements may have used any of our builds. Put on one zero, their energies agreed within 0.13 meV per atom in nine of ten, but about one magnetic run in fifty ended in another state."}, "notes": ["A learned potential took the relaxation's first steps, and DFT finished it. No distortion of lower symmetry was looked for, except any that an order of spins or orbitals brings, so the crystal may be unstable against one.", "The hull is built from a list of measured and predicted phases of these elements, in the same method. Most of those were relaxed by a learned potential and then loosely by DFT, which in a few left the potential's cell as it was.", "In our tests the cohesive energies of 22 transition metals missed by 0.4 eV per atom on average, and a compound carries its elements' errors in proportion.", "The states at the Fermi level are averaged over about 0.1 eV.", "A label such as Ti1 counts that element's sites, in the structure's order.", "Our list of phases has no other structure of this formula, so none was compared."], "structure": {"cell": {"a": 2.999, "c": 13.281}, "sites": [["Ti", "2g", 0, 0, 0.3372], ["Ti", "2h", "1/3", "2/3", 0.1654], ["Zn", "1a", 0, 0, 0], ["Ga", "1d", "1/3", "2/3", 0.5], ["N", "2i", "2/3", "1/3", 0.2501]], "relaxed_in": "r²SCAN", "before_relaxation": {"source": "a calculated one from the Open Quantum Materials Database", "space_group": "P-6m2", "cell": {"a": 3.01, "c": 13.295}, "sites": [["Ti", "2g", 0, 0, 0.3369], ["Ti", "2h", "1/3", "2/3", 0.1643], ["Zn", "1a", 0, 0, 0], ["Ga", "1d", "1/3", "2/3", 0.5], ["N", "2i", "2/3", "1/3", 0.2495]]}}, "values": {"formation_energy_eV_per_atom": -1.235, "energy_above_hull_meV_per_atom": 17, "cohesive_energy_eV_per_atom": 5.31, "band_gap_eV": 0.0, "states_at_fermi_level_per_eV_per_atom": 0.42, "unenhanced_sommerfeld_coefficient_mJ_per_K2_per_mol_of_atoms": 0.99, "density_g_per_cm3": 5.69, "volume_Å3_per_atom": 12.93, "magnetic_order": "none", "dimensions_of_bonding": 3, "is_polar": false, "nearest_neighbours_Å": {"Ti–N": 2.07, "Ti–Ga": 2.77, "Ti–Zn": 2.8}, "neighbours": {"Ti1": "3 N at 2.08 Å, 3 Ga at 2.77 Å and 9 Ti (3 at 2.86 and 6 at 3.00 Å)", "Ti2": "3 N at 2.07 Å, 3 Zn at 2.80 Å and 9 Ti (3 at 2.86 and 6 at 3.00 Å)", "Zn": "6 Ti at 2.80 Å and 6 Zn at 3.00 Å [anticuboctahedron]", "Ga": "6 Ti at 2.77 Å and 6 Ga at 3.00 Å [anticuboctahedron]", "N": "6 Ti (3 at 2.07 and 3 at 2.08 Å) [NTi₆ octahedron]"}, "lowest_mixture_of_other_formulas": [{"formula": "Ti2GaN", "space_group": "P6_3/mmc", "share_of_atoms": 0.4, "formation_energy_eV_per_atom": -1.325, "structure_is_from": "the Materials Project"}, {"formula": "Ti3Zn3N", "space_group": "Fd-3m", "share_of_atoms": 0.292, "formation_energy_eV_per_atom": -0.807, "structure_is_from": "the Materials Project"}, {"formula": "Ti6N5", "space_group": "C2/m", "share_of_atoms": 0.183, "formation_energy_eV_per_atom": -1.854, "structure_is_from": "Alexandria"}, {"formula": "Ti3GaN", "space_group": "Cmcm", "share_of_atoms": 0.125, "formation_energy_eV_per_atom": -1.175, "structure_is_from": "OQMD"}], "energy_above_that_mixture_meV_per_atom": 17}, "notes_on_the_results": {"notes": ["Through its 3 N, each Ti shares edges with 3 Ti, and corners with 9 Ti (Ti–N–Ti 92 to 179°). That count leaves out Zn and Ga.", "The formation energy is relative to ω-Ti (lower in r²SCAN than its usual form), hcp Zn, α-Ga and N₂ molecules.", "No lower state came from starting with parallel spins."]}, "run_times": {"relaxation_and_ground_state": ["The learned potential PET-MAD, first guess at the structure, which DFT may not use (8 atoms): 12 s on 4 vCPUs (AMD EPYC).", "r²SCAN single point, 5 runs (8 atoms): from 6 s (432 k-points, light settings) to 20 s (1,156 k-points) on 4 vCPUs (AMD EPYC), summing to 64 s.", "r²SCAN relaxation (8 atoms, 432 k-points, 6 steps): 19 s on 4 vCPUs (AMD EPYC).", "r²SCAN relaxation (8 atoms, 1,156 k-points, 4 steps): 8 s on 16 vCPUs (AMD EPYC).", "r²SCAN single point with band energies (8 atoms, 507 k-points, bands at 174 k-points): 22 s on 4 vCPUs (AMD EPYC).", "Together these used 9.9 vCPU-minutes."]}}